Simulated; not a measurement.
{"formula": "ZnS", "space_group": "P3m1", "property": "Seebeck coefficient against doping and temperature", "of": {"carriers": "electrons"}, "method": {"name": "Boltzmann equation at a constant relaxation time, on r²SCAN's bands with spin–orbit coupling", "program": "The DFT code and BoltzTraP2 26.3.1", "known_error": "In our only tests with gaps over 1 eV in r²SCAN, on three oxides and TiCoSb, whose gaps reach 2.2 eV, it fell short of all 14 measured coefficients, typically by a third. Our checks add no k-points between the lines that a note describes, so a value can occasionally be off by several times what they show, above all where many bands cross near an edge, as in a supercell."}, "notes": ["Each mass is that of one parabolic band with as many electrons and the same conductivity or Seebeck coefficient.", "The values without an axis are for grains of all orientations side by side.", "While one sign of carrier conducts, the coefficient depends on how the relaxation time changes with energy, and not on its length. The second set of values has scattering in proportion to the density of states, which in doped crystals missed measurements by more, nearly always falling short, and sometimes had the wrong sign.", "The highest power factor is sought among the dopings of 10¹⁷ to 10²¹ per cm³ that give the coefficient the carriers' own sign, and leave the Fermi level within 0.5 eV of the gap.", "Doping only moves the Fermi level in the static crystal's bands, which is crude at 10²¹ per cm³. Phonon drag and polarons are left out, and whether the crystal can be so doped or so heated isn't calculated.", "The remaining notes are on the crystal's structure and ground state.", "The gap in r²SCAN is typically 20 to 30% too narrow, by our tests."], "caution": "Some of these results are doubtful; see the notes after them.", "structure": {"cell": {"a": 3.81, "c": 31.133}, "sites": [["Zn", "1a", 0, 0, 0], ["Zn", "1a", 0, 0, 0.2002], ["Zn", "1a", 0, 0, 0.4004], ["Zn", "1a", 0, 0, 0.7002], ["Zn", "1b", "1/3", "2/3", 0.1001], ["Zn", "1b", "1/3", "2/3", 0.5003], ["Zn", "1b", "1/3", "2/3", 0.8001], ["Zn", "1c", "2/3", "1/3", 0.3003], ["Zn", "1c", "2/3", "1/3", 0.6002], ["Zn", "1c", "2/3", "1/3", 0.9001], ["S", "1a", 0, 0, 0.0749], ["S", "1a", 0, 0, 0.2751], ["S", "1a", 0, 0, 0.4753], ["S", "1a", 0, 0, 0.7751], ["S", "1b", "1/3", "2/3", 0.1752], ["S", "1b", "1/3", "2/3", 0.5752], ["S", "1b", "1/3", "2/3", 0.8751], ["S", "1c", "2/3", "1/3", 0.3753], ["S", "1c", "2/3", "1/3", 0.6752], ["S", "1c", "2/3", "1/3", 0.975]], "relaxed_in": "r²SCAN", "starting_structure": "a calculated one from the Materials Project"}, "values": {"net_doping_per_cm3": [1e+18, 1e+19, 1e+20, 1e+21], "seebeck_coefficient_microvolt_per_K": {"300 K": [-286, -114, -32, null], "600 K": [-374, -186, -62, null], "900 K": [-429, -237, -90, null]}, "seebeck_coefficient_with_scattering_by_density_of_states_microvolt_per_K": {"300 K": [-241, -79, -14, null], "600 K": [-324, -140, -29, null], "900 K": [-374, -184, -45, null]}, "seebeck_coefficient_by_axis_microvolt_per_K": {"a": {"300 K": [-288, -117, -30, null], "600 K": [-378, -190, -60, null], "900 K": [-432, -240, -88, null]}, "c": {"300 K": [-284, -109, -37, null], "600 K": [-365, -176, -68, null], "900 K": [-421, -230, -93, null]}}, "conductivity_over_relaxation_time_1e18_per_ohm_m_s": {"300 K": [0.14, 1.3, 10, null], "600 K": [0.13, 1.2, 9.8, null], "900 K": [0.12, 1.1, 9.6, null]}, "conductivity_over_relaxation_time_by_axis_1e18_per_ohm_m_s": {"a": {"300 K": [0.14, 1.3, 11, null], "600 K": [0.13, 1.2, 10, null], "900 K": [0.12, 1.2, 10, null]}, "c": {"300 K": [0.14, 1.3, 8.8, null], "600 K": [0.12, 1.1, 8.6, null], "900 K": [0.11, 1.0, 8.5, null]}}, "fermi_level_above_the_conduction_band_bottom_eV": {"300 K": [-0.02, 0.08, 0.35, null], "600 K": [-0.09, 0.05, 0.34, null], "900 K": [-0.2, 0.0, 0.32, null]}, "conductivity_mass_in_electron_masses": {"300 K": [0.21, 0.22, 0.28, null], "600 K": [0.22, 0.23, 0.29, null], "900 K": [0.24, 0.25, 0.29, null]}, "seebeck_mass_in_electron_masses": {"300 K": [0.2, 0.2, 0.23, null], "600 K": [0.2, 0.2, 0.23, null], "900 K": [0.2, 0.2, 0.23, null]}, "highest_power_factor_over_relaxation_time_1e10_W_per_m_K2_s": {"300 K": 1.7, "600 K": 4.4, "900 K": 8.1}, "doping_at_that_power_factor_per_cm3": {"300 K": 7e+18, "600 K": 2e+19, "900 K": 5e+19}, "seebeck_coefficient_at_that_power_factor_microvolt_per_K": {"300 K": -139, "600 K": -142, "900 K": -126}, "gap_of_these_bands_eV": 2.7}, "ground_state": {"method": "r²SCAN", "program": "dft", "energy_above_hull_meV_per_atom": 0, "magnetic_order": "none"}, "notes_on_the_results": {"notes": ["The bands have a gap of 2.70 eV, against a gap of 2.72 eV without spin–orbit coupling.", "The sums count the calculated bands' states within 1.2 eV of the band edges, with BoltzTraP2's limit on the Fermi function's argument (fd._FD_XMAX) set to 60. For the second set, our script finds the mean squared velocity at each energy in bins of 0.005 meV, on up to eight randomly shifted k-meshes.", "BoltzTraP2 interpolated the bands from 342 k-points that symmetry leaves distinct, and misses further points near the edges by about 2 meV. The crystal's lattice planes lie up to 31.1 Å apart, so each k-point near a band edge was put on a line of 16 across the zone, at right angles to those planes. As a check, the sums were repeated with lines of half as many, and with a Fourier series that is smoother from one line to the next, each time with other random shifts. That changes the given tables of Seebeck coefficients and conductivities by 4% or less, with a coefficient's size taken as at least 86 μV/K and at most 500.", "A null Seebeck coefficient at one doping is where the Fermi level would lie over 0.5 eV beyond the gap, which wasn't calculated."]}, "run_times": {"this_property": ["r²SCAN+SOC single point with band energies, 4 runs (20 atoms, 36 k-points): from 13 s (bands at 3 k-points) to 44 s (bands at 44 k-points) on 16 vCPUs (AMD EPYC), summing to 98 s.", "r²SCAN+SOC single point with band energies, 2 runs (20 atoms, 36 k-points): 5.4 min (bands at 146 k-points) and 5.7 min (bands at 147 k-points) on 16 vCPUs (Intel Xeon).", "BoltzTraP2, band interpolation and Boltzmann transport, 3 runs (20 atoms, 60 bands): from 2.1 min (178 irreducible k-points) to 5.6 min (342 irreducible k-points) on 4 vCPUs, summing to 10 min.", "Together these used 4.1 vCPU-hours."]}}